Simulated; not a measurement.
{"formula": "Sc2Ni3CuSi4", "space_group": "P-4m2", "property": "electric field gradients and quadrupole couplings", "method": {"name": "r²SCAN", "program": "our DFT code", "known_error": "In our tests on 74 crystals, 83 quadrupole couplings of various elements lay typically 10% from the measured ones, and within 25% four times in five, though small ones can be far off."}, "notes": ["The gradients are for atoms at rest. Vzz is the tensor's principal value of largest size. A coupling is the size of eQVzz/h, for the isotope's tabulated quadrupole moment Q (Stone, IAEA, INDC(NDS)-0833, 2021). A site's number counts its element's sites in the structure's order."], "caution": "Some of these results are doubtful; see the notes after them.", "values": {"sites": {"Sc": {"Vzz_1e21_V_per_m2": 2.0, "asymmetry": 0.13, "isotope": "45Sc", "quadrupole_coupling_size_MHz": 10.6, "highest_NQR_line_MHz": 2.28}, "Ni1": {"Vzz_1e21_V_per_m2": -0.72, "asymmetry": 0.0, "isotope": "61Ni", "quadrupole_coupling_size_MHz": 2.84, "highest_NQR_line_MHz": 1.42}, "Ni2": {"Vzz_1e21_V_per_m2": 0.5, "asymmetry": 0.51, "isotope": "61Ni", "quadrupole_coupling_size_MHz": 1.96, "highest_NQR_line_MHz": 1.02}, "Cu": {"Vzz_1e21_V_per_m2": 0.57, "asymmetry": 0.0, "Vzz_axis": "along c", "isotope": "63Cu", "quadrupole_coupling_size_MHz": 3.03, "highest_NQR_line_MHz": 1.51}, "Si1": {"Vzz_1e21_V_per_m2": -2.3, "asymmetry": 0.0}, "Si2": {"Vzz_1e21_V_per_m2": -2.37, "asymmetry": 0.0}, "Si3": {"Vzz_1e21_V_per_m2": 0.74, "asymmetry": 0.53}}}, "structure": {"cell": {"a": 3.801, "c": 9.55}, "sites": [["Sc", "2g", 0, 0.5, 0.2513], ["Ni", "1a", 0, 0, 0], ["Ni", "2g", 0, 0.5, 0.6291], ["Cu", "1b", 0.5, 0.5, 0], ["Si", "1c", 0.5, 0.5, 0.5], ["Si", "1d", 0, 0, 0.5], ["Si", "2g", 0, 0.5, 0.8605]], "relaxed_in": "r²SCAN", "starting_structure": "a calculated one from the Alexandria database"}, "ground_state": {"method": "r²SCAN", "program": "our DFT code", "energy_above_hull_meV_per_atom": 0, "magnetic_order": "none"}, "notes_on_the_results": {"notes": ["By Löwdin's projections, Cu's d orbitals hold 9.66 electrons, and dxy + dx²−y² − (dxz + dyz)/2 − dz² is +0.02, with z along the axis of Vzz. These counts move charge from anions to cations, so they compare only between sites with like neighbours, and to about 0.03 electron. A positive imbalance makes Vzz more positive, but uneven p orbitals, which aren't counted, often outweigh it.", "The gradient at Ni1 and Ni2 is less sure than the known error says. In our repeats of gradients over 0.3 × 10²¹ V/m² that passed our other checks, our DFT code's and VASP's sizes differed by over a quarter at 17 of 48 sites of Ni and 12 of 44 of Ir, against 4% of all others.", "At Sc, Ni1, Ni2, Si1, Si2 and Si3, a coarser mesh of k-points may change the gradient by up to a quarter, or by 0.04 × 10²¹ V/m² where it is small."]}, "run_times": {"this_property": ["Our DFT code, r²SCAN single point with electric field gradients (10 atoms, 2,700 k-points): 31 s on 16 vCPUs (AMD EPYC).", "Our DFT code, r²SCAN single point with electric field gradients (10 atoms, 1,352 k-points): 58 s on 4 vCPUs (AMD EPYC).", "Our DFT code, r²SCAN single point (10 atoms, 648 k-points): 39 s on 4 vCPUs (AMD EPYC).", "Together these used 15 vCPU-minutes."]}}